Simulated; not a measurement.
{"formula": "MnP2O6", "space_group": "C2/c", "property": "surface energy and band edges", "of": {"face": "(1 0 0)", "terminations": ["O, with O at 0.36 Å and O at 0.47 Å beneath it as cut", "O, with P at 0.59 Å beneath it as cut"]}, "method": {"name": "r²SCAN+U (U = 1.7 eV on Mn) on a slab, with HSE06 for the band edges that are marked so", "program": "dft", "known_error": "Magnets with a gap are untested, and on ten faces of other crystals ionisation energies were on average 0.8 eV too low in r²SCAN and 0.4 eV off in HSE06, and up to 1.7 and 1.1 too low. No slab in those tests had a U."}, "notes": ["The cut parts groups that share a corner in the crystal, and leaves the bridging O on only one of them. Such a face may bond again in a way that wasn't found, and lie much lower.", "The slab was started in the crystal's magnetic order, and no other was tried at the face.", "The band edges are the crystal's own, and leave out the face's states in the gap, which either side may hold.", "The moments are sizes, for each element's outermost atoms, however deep those lie. Each is within a sphere whose radius is about 0.4 of its atom's shortest bond, so a change in that bond at the face changes the value by that alone.", "The cut breaks 4.6 Mn–O (2.19 to 2.23 Å) and 4.6 P–O (1.59 to 1.60 Å) bonds per nm², for the two new faces together.", "The slab's two sides differ, so its energy and stress are their means, and any pair of numbers is in the order of the terminations.", "With a U, the d or f electrons at a face may have several states, and no other was sought.", "The slab is bare and stoichiometric. A learned potential (PET-OMat) chose its cut and starting positions, from which r²SCAN+U relaxed it, with its middle held. A reconstruction may have been missed.", "The remaining notes are on the crystal's structure and ground state.", "In our tests on oxides of divalent Mn or Ni, the gap in r²SCAN with a U was mostly too narrow, by up to 1.8 eV.", "r²SCAN+U can choose the wrong magnetic order, or give one to a crystal that really has none."], "caution": "Some of these results are doubtful; see the notes after them.", "structure": {"cell": {"a": 12.113, "b": 8.47, "c": 10.245, "beta": 119.44}, "sites": [["Mn", "4c", 0.25, 0.25, 0], ["Mn", "4e", 0, 0.5442, 0.25], ["P", "8f", 0.0091, 0.2335, 0.4782], ["P", "8f", 0.1938, 0.0069, 0.6943], ["O", "8f", 0.0343, 0.372, 0.4104], ["O", "8f", 0.0455, 0.257, 0.9189], ["O", "8f", 0.0792, 0.1128, 0.1525], ["O", "8f", 0.1378, 0.1354, 0.563], ["O", "8f", 0.2045, 0.423, 0.8229], ["O", "8f", 0.2282, 0.0775, 0.8406]], "relaxed_in": "r²SCAN+U (U = 1.7 eV on Mn)", "starting_structure": "a measured one from the Crystallography Open Database", "slab": {"atoms": 108, "thickness_A": 15.8, "surface_cell": {"a": 8.47, "b": 10.24, "gamma": 90.0}}}, "values": {"mean_surface_energy_J_per_m2": 0.73, "ionisation_energy_eV": [7.55, 7.42], "electron_affinity_eV": [3.11, 2.98], "ionisation_energy_hse06_eV": [8.29, 8.16], "electron_affinity_hse06_eV": [2.75, 2.62], "empty_surface_states_below_conduction_bottom_eV": 0.75, "mean_tensile_surface_stress_averaged_over_directions_N_per_m": 1.5, "outer_atoms_move_out_from_slab_middle_A": [{"O": -0.37}, {"O": 0.7}], "moment_within_spheres_of_topmost_atoms_μB": [{"Mn": 4.16}, {"Mn": 4.19}], "their_moment_within_spheres_in_the_crystal_μB": [{"Mn": 4.22}, {"Mn": 4.24}]}, "ground_state": {"method": "r²SCAN+U", "program": "dft", "energy_above_hull_meV_per_atom": 0, "magnetic_order": "ferrimagnetic", "kind_of_order_is_decided_in_this_method": false}, "notes_on_the_results": {"notes": ["Relaxing forms new P–O bonds of 1.64 Å in place of severed ones.", "It moves O atoms by up to 2.4 Å, so the values are of a face that has rearranged, and may no longer end as it was cut.", "The remaining notes are on the crystal's structure and ground state.", "The magnetic order is undecided, since the lowest states are too close to rank with confidence.", "The gap depends on the order: in r²SCAN+U and on the same k-points, another state, with opposed spins and no net moment, has a gap that is 0.14 eV wider."]}, "run_times": {"this_property": ["The learned potential PET-OMat, first guess at the structure, which DFT may not use (36 atoms): 14 s on 4 vCPUs (AMD EPYC).", "The learned potential PET-OMat, screening and relaxations of candidate slabs, 5 runs: from 2.2 min (at most 96 atoms, 1 face) to 30 min (at most 200 atoms, 10 faces) on 16 vCPUs (AMD EPYC), summing to 49 min.", "r²SCAN+U single point, 3 runs (9 k-points, spin-polarised, cell with vacuum): from 5 s (72 atoms) to 7 s (108 atoms) on one H100 GPU, summing to 18 s.", "r²SCAN+U single point, 4 runs (spin-polarised): from 16 s (36 atoms, 36 k-points) to 1.8 min (108 atoms, 9 k-points, cell with vacuum) on 16 vCPUs (AMD EPYC), summing to 3.7 min.", "r²SCAN+U single point (36 atoms, 3×3×3 k-mesh, spin-polarised): 64 s on 4 vCPUs (Intel Xeon Platinum 8259CL).", "r²SCAN+U relaxation in a fixed cell, 3 runs (spin-polarised, cell with vacuum): from 2.2 min (108 atoms, 6 k-points, 7 steps) to 3.1 min (72 atoms, 9 k-points, 15 steps) on 16 vCPUs, summing to 7.7 min.", "r²SCAN+U single point with band energies, 3 runs (108 atoms, spin-polarised, cell with vacuum): from 4.3 min (9 k-points, bands at 20 k-points) to 5.0 min (9 k-points, bands at 17 k-points) on 16 vCPUs (AMD EPYC), summing to 14 min.", "HSE06 single point (36 atoms, 16 k-points, spin-polarised): 38 s on 16 vCPUs (AMD EPYC).", "r²SCAN+U single point with band energies (36 atoms, 16 k-points, bands at 1 k-point, spin-polarised): 42 s on 4 vCPUs (AMD EPYC).", "r²SCAN+U single point with band energies (36 atoms, 18 k-points, bands at 1 k-point, spin-polarised): 15 s on 16 vCPUs (AMD EPYC).", "HSE06 single point, unfinished (72 atoms, 4 k-points, spin-polarised, cell with vacuum): 15 h on 16 vCPUs (AMD EPYC).", "r²SCAN+U relaxation in a fixed cell, 3 runs (spin-polarised, cell with vacuum): from 67 s (72 atoms, 4 k-points, 7 steps) to 4.4 min (108 atoms, 9 k-points, 9 steps) on 16 vCPUs (AMD EPYC), summing to 7.5 min.", "r²SCAN+U single point, 11 runs (spin-polarised): from 15 s (36 atoms, 30 k-points) to 11 min (108 atoms, 48 k-points, cell with vacuum) on 16 vCPUs (AMD EPYC), summing to 24 min.", "HSE06 single point, 2 runs (72 atoms, 4 k-points, spin-polarised, cell with vacuum): 2.6 to 4.4 min each on 16 vCPUs (AMD EPYC).", "Together these used 271 vCPU-hours and 18 s of an H100.", "These runs were for 4 cuts of its faces together."]}}